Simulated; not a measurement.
{"formula": "Ca2GaRuO6", "space_group": "P2_1/c", "property": "altermagnetism and spin splitting", "method": {"name": "r²SCAN", "program": "dft", "known_error": "Its classing of a given order agreed with a second analysis for all 137 antiferromagnets in our tests, so it is as sure as the calculated order and structure."}, "notes": ["These values belong to the calculated collinear order, which may well not be the real one, and another order would have others.", "The remaining notes are on the crystal's structure and ground state.", "r²SCAN can choose the wrong magnetic order, or give one to a crystal that really has none."], "caution": "The crystal's structure or ground state is in some doubt; see the notes after the results.", "values": {"is_altermagnet": false, "largest_spin_moment_within_a_sphere_μB": 1.55, "best_other_order_less_best_altermagnet_meV_per_magnetic_atom": -0.7}, "structure": {"cell": {"a": 5.35, "b": 5.465, "c": 9.299, "beta": 125.12}, "sites": [["Ca", "4e", 0.2605, 0.0502, 0.7491], ["Ga", "2a", 0, 0, 0], ["Ru", "2d", 0.5, 0, 0.5], ["O", "4e", 0.1662, 0.0219, 0.2511], ["O", "4e", 0.2498, 0.7047, 0.0436], ["O", "4e", 0.3425, 0.2083, 0.0447]], "relaxed_in": "r²SCAN", "starting_structure": "a calculated one from the Alexandria database"}, "ground_state": {"method": "r²SCAN", "program": "dft", "energy_above_hull_meV_per_atom": 0, "magnetic_order": "antiferromagnetic"}, "notes_on_the_results": {"notes": ["In the calculated order, spins are opposed in all of the Ru–Ru pairs at 5.35 Å and in half at 5.39 Å. The real crystal's pattern can be another.", "It isn't an altermagnet, since a translation takes one spin's atoms to the other's, which makes the two spins' bands the same at every k-point. Of the orders that were searched, the best altermagnet lies 0.7 meV per Ru higher. That compares the best order of each sort on the structure and k-points of the search's rougher runs, and so leaves out what each gains by relaxing. The two oppose about the same shares of the near pairs of spins, so a list of orders by those shares may show them as one.", "The remaining notes are on the crystal's structure and ground state.", "Without a U, the gap in r²SCAN of a compound with moments on an open d shell can be several times too narrow.", "The ground state leaves out spin–orbit coupling, which is strong on Ru, and can change or remove the moments, and with them the order and any gap."]}}